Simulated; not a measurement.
{"formula": "TaVIr2", "space_group": "P4/mmm", "property": "magnetic ordering temperature, exchange couplings and magnons", "method": {"name": "r²SCAN linear response, with a classical Monte Carlo", "program": "The DFT code and UppASD 6.0.2"}, "notes": ["The spins are turned slightly, with all the electrons free to relax, and the energy is mapped on E = −Σ J e·e over pairs of unit vectors, so a positive J favours parallel spins.", "The model leaves out anisotropy, which can hold a collinear order against a small gain.", "The Curie–Weiss temperature is much rougher than an ordering temperature, and can have the wrong sign where couplings compete.", "A coupling's neighbours are the number of such pairs that an atom of its first site has, on average.", "The values leave out spin–orbit coupling.", "The remaining notes are on the crystal's structure and ground state.", "r²SCAN can give a metal moments that are too large, or that the real one lacks, and can choose the wrong order."], "caution": "Some of these results are doubtful; see the notes after them.", "structure": {"cell": {"a": 3.996, "c": 3.738}, "sites": [["Ta", "1a", 0, 0, 0], ["V", "1c", 0.5, 0.5, 0], ["Ir", "2e", 0, 0.5, 0.5]], "relaxed_in": "r²SCAN", "starting_structure": "a calculated one from the Alexandria database"}, "values": {"neel_temperature_K": null, "mean_field_temperature_K": null, "curie_weiss_temperature_K": -346, "model_keeps_the_order": false, "magnon_bandwidth_meV": null, "mean_spins_with_what_they_induce_μB": {"V": 1.61}, "chief_couplings": [{"pair": "V–V", "distance_Å": 3.74, "neighbours": 2, "spins": "opposed", "J_meV": -3.3}, {"pair": "V–V", "distance_Å": 4.0, "neighbours": 2, "spins": "opposed", "J_meV": -2.8}, {"pair": "V–V", "distance_Å": 4.0, "neighbours": 2, "spins": "parallel", "J_meV": -1.3}, {"pair": "V–V", "distance_Å": 5.47, "neighbours": 8, "spins": "half opposed", "J_meV": 1.8}, {"pair": "V–V", "distance_Å": 5.65, "neighbours": 4, "spins": "opposed", "J_meV": -23.9}, {"pair": "V–V", "distance_Å": 7.99, "neighbours": 2, "spins": "parallel", "J_meV": -5.2}, {"pair": "V–V", "distance_Å": 7.99, "neighbours": 2, "spins": "parallel", "J_meV": -1.9}, {"pair": "V–V", "distance_Å": 11.3, "neighbours": 4, "spins": "parallel", "J_meV": 2.9}]}, "ground_state": {"method": "r²SCAN", "program": "dft", "energy_above_hull_meV_per_atom": 17, "magnetic_order": "antiferromagnetic"}, "notes_on_the_results": {"notes": ["In this calculation it is a metal.", "All of one atom's couplings add up to: V +98.0 meV. In such a sum each counts as positive where it favours this order. The model fades them out between 12 and 24 Å, and each sum is of the faded ones, though the chief couplings are given whole. Pairs that the crystal's symmetry relates have different couplings in this order, which no Heisenberg model on a rigid lattice would give. One cause may be that the order strains the cell, so that the pairs' lengths differ from those listed by up to 0.03 Å. The couplings are therefore averaged, and then add up to: V +100 meV. In the model, parallel spins lie 95 meV per spin above this order, with the structure held.", "Cooled in UppASD, the model ends in a spiral or canted state, 0.62 meV per spin below this order. That gain is 1.2% of the cooled state's energy. In that state the V–V pairs at 9.37 Å that are opposed in this order have a mean cosine of −0.31, and the V–V pairs at 12.56 Å that are parallel in this order have a mean cosine of +0.06. That is for the averaged couplings. With those that were calculated, a small turn lowers this order's energy.", "In a classical Monte Carlo (UppASD) the cooled state orders at 254 K, against 392 K in mean field. Since that state isn't the collinear order that was calculated, neither of its temperatures is given as a value.", "The response is on a k-mesh of 864 points, with a smearing of 0.1 eV.", "A metal's distant couplings converge slowly. In our test on 142 metals of up to 16 atoms, by the force theorem, a k-mesh 1.5 times as fine, with the couplings faded out by 36 Å, changed the mean-field temperature by a median 1%. It changed those stiffnesses and magnon speeds that we would give as values by a median 3%, and one in ten by over 14%, and it reversed the order's stability against small turns in 9 of the metals.", "The remaining notes are on the crystal's structure and ground state.", "In its magnetic order, a distortion strains the crystal by up to 0.4%, which is averaged out in the structure that is given."]}, "run_times": {"this_property": ["r²SCAN single point (8 atoms, 128 k-points, spin-polarised, light settings): 8 s on 4 vCPUs (Intel Xeon).", "r²SCAN single point with exchange couplings (8 atoms, 864 k-points, spin-polarised): 7.0 min on 8 vCPUs (Intel Xeon).", "UppASD, classical Heisenberg Monte Carlo temperature scan with the model's ground state (2 spins and 962 couplings per cell, supercells of some thousands of spins): 13 min on 2 vCPUs (AMD EPYC).", "Together these used 83 vCPU-minutes."]}}